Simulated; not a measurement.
{"formula": "ZrNb3Mn8", "space_group": "Cm", "property": "plasma frequency and Fermi velocity", "method": {"name": "r²SCAN", "program": "The DFT code and BoltzTraP2 26.3.1", "known_error": "In our tests on 28 metals, its plasma frequencies missed the measured ones by 13% in the median and were mostly too high, most of all in the magnets Fe and FeSn, at 1.7 and 2.6 times the measured."}, "notes": ["BoltzTraP2 interpolated the bands from 440 irreducible k-points. The sums over the Fermi surface are at 300 K, without spin–orbit coupling. The plasma frequency is Drude's, unscreened. All electrons are taken to have one mean free path λ, which isn't calculated. Correlations that make electrons heavier are left out.", "These are the figures of the magnetic order that is given, and can change much with that order.", "The remaining notes are on the crystal's structure and ground state.", "r²SCAN can give a metal moments that are too large, or that the real one lacks, and can choose the wrong order.", "r²SCAN's large moments on Mn made several metals' volumes over 5% too large in our tests."], "structure": {"cell": {"a": 8.76, "b": 5.132, "c": 8.561, "beta": 109.02}, "sites": [["Zr", "2a", 0, 0, 0], ["Nb", "2a", 0.1295, 0, 0.38], ["Nb", "2a", 0.5047, 0, 0.4866], ["Nb", "2a", 0.6368, 0, 0.8519], ["Mn", "2a", 0.0714, 0, 0.684], ["Mn", "2a", 0.3196, 0, 0.9311], ["Mn", "2a", 0.5652, 0, 0.1805], ["Mn", "2a", 0.8181, 0, 0.4321], ["Mn", "4b", 0.3097, 0.2494, 0.1845], ["Mn", "4b", 0.324, 0.2486, 0.678]], "relaxed_in": "r²SCAN", "starting_structure": "a calculated one from the Alexandria database"}, "values": {"plasma_frequency_eV": 1.6, "rms_fermi_velocity_1e5_m_per_s": 1.39, "resistivity_times_mean_free_path_1e-16_ohm_m2": 29.4, "lowest_plasma_frequency_eV": 1.36, "highest_plasma_frequency_eV": 1.85, "resistivity_times_mean_free_path_along_best_axis_1e-16_ohm_m2": 23.0, "resistivity_times_mean_free_path_along_worst_axis_1e-16_ohm_m2": 36.2}, "ground_state": {"method": "r²SCAN", "program": "dft", "energy_above_hull_meV_per_atom": 28, "magnetic_order": "antiferromagnetic"}, "notes_on_the_results": {"notes": ["The plasma frequency is 1.85 eV along b, 1.54 at 4° from c and 1.36 at 4° from the normal to the bc plane, with a root mean square of 1.60. On their own k-mesh, these sums have 0.76 states per eV and atom at the Fermi level.", "The resistivity times λ is 23.0 × 10⁻¹⁶ Ω m² along b, 32.4 at 12° from [10−1] and 36.2 at 11° from [101], with a harmonic mean of 29.4.", "The remaining notes are on the crystal's structure and ground state.", "The crystal's relaxation began in space group R3m with 12 atoms in the primitive cell, and didn't keep that symmetry."]}, "run_times": {"this_property": ["r²SCAN single point with band energies, 8 runs (24 atoms, 250 k-points, spin-polarised): from 2.3 min (bands at 72 k-points) to 6.8 min (bands at 220 k-points) on 16 vCPUs (Intel Xeon), summing to 38 min.", "BoltzTraP2, band interpolation and Boltzmann transport, 3 runs (24 atoms): from 5 s (30 bands, 440 irreducible k-points) to 7 s (28 bands, 174 irreducible k-points) on 4 vCPUs (AMD EPYC), summing to 18 s.", "Together these used 10 vCPU-hours."]}}